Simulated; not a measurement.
{"material": "amorphous Ge₂₆Se₅₂S₂₂", "nominal_atomic_percent": {"Ge": 26.0, "S": 22.0, "Se": 52.0}, "how_its_cells_were_made": "A learned potential (a NEP) cooled 6 melts of about 100 atoms (starting temperature 1200 K) at 0.7 K/ps, under 0.3 GPa, and another, PET-MAD, annealed them. VASP, in r²SCAN+rVV10 without spin, then relaxed each glass's atoms and volume at 0 K. The melts were cooled under a load, which was chosen to bring six trial glasses near their measured densities. So fast a quench leaves more disorder than a real glass has, and the composition may really crystallise or unmix.", "cells": 6, "density": {"method": "The volume that VASP's r²SCAN+rVV10 gave after the learned potential's quench.", "known_error": "It was about 4% under the measured density in 32 chalcogenide glasses and films.", "g_per_cm3": 3.67}, "thermal_conductivity": {"method": "Calculated by the harmonic theory of Allen and Feldman, in r²SCAN+rVV10 without spin, by our plane-wave PAW DFT code. That relaxed each cell's atoms again at its volume, to 0.003 eV/Å, and found its force constants by perturbation theory, at 300 eV and Γ. They were interpolated to 4×4×4 wavevectors, with the long-ranged forces of the Born charges. A mode's diffusivity sums its couplings to the others by the heat flux, and we gave that sum's delta function a Gaussian's standard deviation of 0.46 to 0.48 meV, which is four spacings of the lower half of the modes. The modes have Bose–Einstein statistics, and the structure is frozen at every temperature. Anharmonicity, the long free paths of sound waves, any electrons' heat and a film's interfaces are left out.", "known_error": "It usually reads low, and it failed its check on changes. For about 35 chalcogenide glasses and films at room temperature, it gave a median of about 0.75 of the measured value, and 0.6 to 1.15 for eight in ten. Most bulk selenides read about 0.7, as did Ge₂Sb₂Te₅, the best-measured film, while one laboratory's films and two Te-rich glasses mostly read high. It followed the changes among bulk Ge–Ga–Se glasses, but among like tellurides it did worse than assuming none. Other temperatures are unchecked, and many such glasses soften or crystallise below 600 K.", "numerical_tests": "In tests on about ten chalcogenide cells, another k-point moved the value at 300 K by up to 4%, and the recommended 500 eV by about 1% at most. Leaving out the Born charges' forces lowered it by 2 to 6%. VASP's force constants, with our own sum, gave 7% more in one cell. Twice the atoms moved GeSe₂'s by −1 ± 3%.", "cautions": ["Some of these results are doubtful; see the notes after them."], "at_300_k_w_per_m_k": 0.139, "its_standard_error_over_the_cells": 0.004, "by_cell_at_300_k_w_per_m_k": {"1": 0.126, "2": 0.142, "3": 0.13, "4": 0.149, "5": 0.136, "6": 0.154}, "thermal_diffusivity_at_300_k_mm2_per_s": 0.11, "by_temperature_w_per_m_k": {"100 K": 0.123, "150 K": 0.132, "200 K": 0.136, "250 K": 0.138, "300 K": 0.139, "400 K": 0.141, "500 K": 0.141, "600 K": 0.142}, "notes_on_the_results": {"cautions": ["In cell 6, some interpolated modes away from Γ are imaginary, and are left out."]}}, "minimum_thermal_conductivity": {"method": "Cahill and Pohl's formula, for comparison, with the speeds of sound from Voigt's averages of VASP's r²SCAN+rVV10 elastic constants. For those a learned potential proposed how the ions follow a strain.", "known_error": "It reads high. For about 35 chalcogenides, the value at 300 K was a median 1.3 times the measured one, and 1.1 to 2.1 for eight in ten. Such cells' Young's moduli average about 14% under the measured ones, so the speeds are probably a little low.", "longitudinal_and_transverse_speeds_km_per_s": [2.16, 1.17], "at_300_k_w_per_m_k": 0.25, "at_high_temperature_w_per_m_k": 0.26}, "thermodynamics": {"method": "Our harmonic sums over the same r²SCAN+rVV10 modes of our DFT code, at constant volume.", "known_error": "They weren't checked against measurements. They leave out anharmonicity, expansion, the glass transition and the configurational entropy.", "heat_capacity_j_per_g_k": {"100 K": 0.23, "150 K": 0.285, "200 K": 0.315, "250 K": 0.333, "300 K": 0.344, "400 K": 0.355, "500 K": 0.361, "600 K": 0.364}, "vibrational_entropy_at_300_k_j_per_k_and_mole_of_atoms": 37.5, "zero_point_energy_mev_per_atom": 32.7}, "vibrations": {"method": "Our sums over the same harmonic r²SCAN+rVV10 modes and Allen–Feldman diffusivities of our DFT code, with the cells pooled. A participation ratio is 1 where all atoms share a mode's energy equally.", "known_error": "They weren't checked against measurements. In four cells of various glasses, VASP's wavenumbers agreed within about 5 cm⁻¹ (root mean square). So small a cell describes the lowest band poorly, and overstates a localised mode's participation ratio.", "columns": ["per cent of the modes", "their mean diffusivity in mm²/s", "per cent of the conductivity at 300 K", "their mean participation ratio at Γ", "per cent of the infrared intensity at Γ, by the Born charges of every cell"], "by_wavenumber_per_cm": {"0 to 50": [14.0, 0.314, 42.9, 0.41, 0.5], "50 to 100": [22.0, 0.164, 35.1, 0.42, 2.6], "100 to 150": [16.1, 0.081, 12.4, 0.33, 4.6], "150 to 200": [7.0, 0.03, 2.0, 0.14, 3.7], "200 to 250": [9.4, 0.013, 1.1, 0.1, 11.9], "250 to 300": [13.8, 0.034, 4.0, 0.14, 29.8], "300 to 350": [7.0, 0.022, 1.2, 0.09, 19.3], "350 to 400": [7.9, 0.021, 1.3, 0.06, 23.7], "400 to 450": [2.4, 0.005, 0.1, 0.04, 3.6], "450 to 500": [0.3, 0.0, 0.0, 0.02, 0.2]}}, "dielectric_response": {"method": "Perturbation theory in r²SCAN+rVV10 by our DFT code, on one shifted k-point, with the ions' part from the harmonic modes at Γ. One soft mode can dominate that part in a cell, so these are medians over every cell.", "known_error": "These weren't checked against measurements, and defect levels in a quenched cell's gap can inflate them. In 99 chalcogenide cells the electronic constant was a median 6% above that of a method in VASP, and the static one 9%.", "electronic_dielectric_constant": 5.52, "static_dielectric_constant": 7.24, "mean_born_charges_e": {"Ge": 2.39, "S": -1.14, "Se": -0.72}}, "run_times": ["r²SCAN+rVV10 relaxation, perturbation theory with a field and Allen–Feldman sums in our DFT code, 6 runs (100 atoms): 883 to 1,192 s each on 16 vCPUs (AMD EPYC)."]}